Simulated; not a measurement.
{"formula": "RhPb", "space_group": "P6/mmm", "property": "surface energy and work function", "of": {"face": "(1 0 -1 0)", "terminations": ["RhPb, with Pb at 1.65 Å beneath it as cut", "Pb, with 2 Rh at 0.82 Å beneath it as cut"]}, "method": {"name": "r²SCAN on a slab", "program": "dft", "known_error": "In our r²SCAN tests, work functions were 0.2 eV too low on average and up to 0.7 (37 faces of 16 crystals), and five elements' mean surface energies within 21% of measurement; compounds' are untested."}, "notes": ["The surface stress is rough: in our test on one face of a metal, it went from 0.8 to 1.9 N/m with the mesh and the thickness.", "The cut breaks 15.7 Rh–Pb (2.77 to 2.85 Å), 7.9 Rh–Rh (2.85 Å) and 3.9 Pb–Pb (3.29 Å) bonds per nm², for the two new faces together.", "The slab's two sides differ, so its energy and stress are their means, and any pair of numbers is in the order of the terminations.", "The slab is bare and stoichiometric. A learned potential (PET-OMat) chose its cut and starting positions, from which r²SCAN relaxed it, with its middle held. A reconstruction may have been missed, and no other thickness was tried.", "The values leave out spin–orbit coupling.", "The remaining notes are on the crystal's structure and ground state.", "A real form can lie above another if it is made at high pressure or temperature. DFT can also misrank two forms, as r²SCAN puts rutile above anatase, and hcp Co above bcc."], "caution": "The crystal's structure or ground state is in some doubt; see the notes after the results.", "structure": {"cell": {"a": 5.705, "c": 4.458}, "sites": [["Rh", "3f", 0.5, 0, 0], ["Pb", "1a", 0, 0, 0], ["Pb", "2d", "1/3", "2/3", 0.5]], "relaxed_in": "r²SCAN", "starting_structure": "a measured one from the Crystallography Open Database", "slab": {"atoms": 18, "thickness_A": 14.8, "surface_cell": {"a": 4.46, "b": 5.71, "gamma": 90.0}}}, "values": {"mean_surface_energy_J_per_m2": 1.07, "work_function_eV": [4.08, 4.02], "mean_tensile_surface_stress_averaged_over_directions_N_per_m": 0.6, "outer_atoms_move_out_from_slab_middle_A": [{"Rh": -0.07, "Pb": -0.09}, {"Pb": 0.01}]}, "ground_state": {"method": "r²SCAN", "program": "dft", "energy_above_hull_meV_per_atom": 9, "magnetic_order": "none"}, "notes_on_the_results": {"notes": ["Another cut of this face gives 1.02 J/m².", "The remaining notes are on the crystal's structure and ground state.", "The crystal lies 9 meV per atom above another structure of this formula, one from our own calculations in space group P-62m."]}, "run_times": {"this_property": ["The learned potential PET-OMat, first guess at the structure, which DFT may not use (6 atoms): 8 s on 4 vCPUs (AMD EPYC).", "The learned potential PET-OMat, screening and relaxations of candidate slabs, 3 runs (at most 112 atoms): from 47 s (1 face) to 3.3 min (12 faces) on 16 vCPUs (AMD EPYC), summing to 5.2 min.", "r²SCAN relaxation in a fixed cell, 6 runs (cell with vacuum): from 13 s (18 atoms, 49 k-points, 4 steps) to 88 s (60 atoms, 21 k-points, 6 steps) on 16 vCPUs (AMD EPYC), summing to 4.5 min.", "r²SCAN single point, 4 runs: from 14 s (6 atoms, 1,500 k-points) to 51 s (6 atoms, 1,820 k-points) on 4 vCPUs (AMD EPYC), summing to 2.3 min.", "r²SCAN single point, 8 runs: from 20 s (12 atoms, 900 k-points) to 3.7 min (30 atoms, 100 k-points, cell with vacuum) on 16 vCPUs, summing to 8.8 min.", "Together these used 5.1 vCPU-hours.", "These runs were for 6 cuts of its faces together."]}}